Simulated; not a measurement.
{"formula": "Hf3RhN", "space_group": "Cmcm", "property": "optical response and colour of a metal", "method": {"name": "r²SCAN", "program": "dft", "known_error": "In our tests on 21 metals, its reflectance near 633 nm missed the measured one by 4 percentage points in the median, but by 19 to 28 in copper, TiN and AuAl₂, and in an earlier test by 38 in VN."}, "notes": ["The spectrum is that of independent particles, without local fields or spin–orbit coupling. The free electrons' damping isn't calculated, but taken as 0.1 eV. The transitions between bands are smeared by 0.1 eV, and their lifetimes, which would smooth peaks and dips, are left out.", "A reflectance is a flat surface's at normal incidence, and the colour is that of its mirror reflection in daylight. They and ε are means over polarisations. The film is free-standing and has that mean ε, and the sunlight is AM1.5G. The sphere is far smaller than the wavelength, and a value for a range is a mean over photon energy.", "The lowest plasmon is taken as the first energy at which ε₁ rises through zero with an ε₂ under 2, or under 5 if that zero is sharp. The strongest peak of energy loss can lie far higher. Over 8 eV ε₁ often grazes zero, so the plasmon can be many eV wide, and another zero could have counted. Its energy hasn't been tested against measurement."], "structure": {"cell": {"a": 3.229, "b": 11.462, "c": 8.767}, "sites": [["Hf", "4c", 0, 0.0557, 0.25], ["Hf", "8f", 0, 0.3701, 0.0594], ["Rh", "4c", 0, 0.7465, 0.25], ["N", "4a", 0, 0, 0]], "relaxed_in": "r²SCAN", "starting_structure": "a calculated one, made by putting other elements into a structure from the Materials Project or the Crystallography Open Database and relaxing it with the learned potential PET-OMat"}, "values": {"unscreened_plasma_energy_of_free_electrons_eV": 3.06, "least_unscreened_plasma_energy_over_polarisations_eV": 2.25, "polarisation_of_plasmon_and_onset": "along a", "lowest_plasmon_eV": 15.43, "interband_onset_eV": null, "reflectance_percent": {"450 nm": 44, "550 nm": 52, "633 nm": 53, "650 nm": 54}, "permittivity_at_633_nm": {"ε1": -0.12, "ε2": 18}, "interband_ε2": {"0.5 eV": 51, "0.75 eV": 37, "1 eV": 30, "1.25 eV": 27, "1.5 eV": 27, "2 eV": 18, "3 eV": 10, "5 eV": 8.8}, "plasmonic_quality_−ε1/ε2_at_633_nm": 0.01, "colour_CIELAB": {"L*": 77, "a*": -1, "b*": 8, "C*": 8}, "sunlight_absorbed_by_an_opaque_piece_percent": 46, "daylight_through_a_10_nm_film_percent": 28, "width_of_hyperbolic_range_eV": 0.0, "absorption_of_a_small_sphere_in_water_um2_per_um3": {"400 to 700 nm": 18, "700 to 1350 nm": 4.6}, "mean_interband_ε2_from_800_to_2500_nm": 33}, "ground_state": {"method": "r²SCAN", "program": "dft", "energy_above_hull_meV_per_atom": 0, "magnetic_order": "none"}, "notes_on_the_results": {"notes": ["The free electrons' plasma energy is 3.06 eV (3.8 along a, 2.3 along b and 2.9 along c). The plasmon is given for light polarised along a, where the crystal conducts best. That polarisation's ε₁ first rises through zero at 3.15 eV, but with an ε₂ of 9.2 that is too damped to count as a plasmon. The lowest zero that is sharp, or has little loss, is the plasmon at 15.43 eV.", "For light polarised along a, the ε₂ of the transitions between bands is already over 1 at 0.3 eV, the lowest energy that is looked at, so no onset is given. A clear window, in which it stays under 1 just above the plasmon, is looked for only where the plasmon lies under 5 eV.", "At 633 nm, by axis, ε is −2.8 + 19i along a, 3.4 + 21i along b and −0.98 + 16i along c. Depending on the polarisation, it reflects 56% along a, 52% along b and 51% along c, a contrast of 5 points.", "The absorption of a small sphere of it in water has no strong, clear peak between 0.5 and 5 eV, but rises to 43 μm² per μm³ by 5 eV. The sphere's plasmon needs ε₁ near −3.5 and a small ε₂.", "From 0.32 eV to 3.14 eV, ε₁ is negative for one polarisation and positive for another, and that is the widest of several such stretches. But to count as hyperbolic it has to be larger in size than ε₂ in both, and no such range is 0.05 eV wide. Within that stretch it comes nearest at 0.92 eV, where ε is −20 + 42i along a, 19 + 28i along b and 8.0 + 34i along c."]}, "run_times": {"this_property": ["r²SCAN single point with independent-particle optics (10 atoms, 432 k-points, 216-point k-mesh for the optics, 191 bands, k·p interpolation between the k-points): 3.3 min on 4 vCPUs (AMD EPYC)."]}}